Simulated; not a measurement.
{"formula": "Nd2WO6", "space_group": "C2/c", "property": "relaxed structure and formation energy", "method": {"name": "r²SCAN", "program": "our DFT code", "known_error": "On compounds of trivalent lanthanides with 4f in the core in our tests, it missed measured volumes by 1.5% and five formation enthalpies by 0.1 eV per atom on average. Its competing phases and elements may have used any of our builds. Put on one zero, their energies agreed within 0.13 meV per atom in nine of ten, but about one magnetic run in fifty ended in another state."}, "notes": ["The values with spin–orbit coupling rest on a further run, with no atom moved. All the others leave it out. In our tests on six compounds, our DFT code and VASP differed by 0.01 eV per atom on average in the coupling's effect on the formation energy.", "The hull is built from a list of measured and predicted phases of these elements, in the same method. Most of those were relaxed by a learned potential and then loosely by DFT, which in a few left the potential's cell as it was.", "A label such as Nd1 counts that element's sites, in the structure's order.", "The formation energy is relative to double hcp Nd, bcc W and O₂ molecules.", "Nd is calculated as trivalent, with its 4f electrons held in the core, so their moment and levels are left out. Its PAW file is pslibrary's, regenerated with an added f projector that was set by agreement with VASP.", "Holding 4f in the core leaves false steps in formation energy from one lanthanide to the next. In our tests against measurement, and relative to La₂O₃, the sesquioxides in plain r²SCAN are bound too weakly by 0.4 eV for each Pr, 0.25 for Nd and 0.1 for Sm, and too strongly by up to 0.1 for Tb to Er and 0.2 for Tm. Gd's and Lu's, with 4f in the valence, are 0.15 and 0.2 too weak on that scale. The steps are smaller in alloys. The energy above the hull mostly cancels these steps. A frozen 4f shell overstates the lanthanides' contraction. In our r²SCAN tests against measured cells, insulators' volumes were typically 2% too large with Pr or Nd and 1 to 2% too small with Dy to Tm, against 0.5% too large with Y, La or Lu.", "The gap in r²SCAN is usually too narrow, but the 4f levels that are left out, above all Pr's and Tb's, can really lie inside a wide gap, and make the real one narrower still.", "Its values with spin–orbit coupling are our DFT code's without it, plus the changes that VASP finds in r²SCAN, since our DFT code can't add it with our PAW files that hold 4f electrons in the core."], "values": {"formation_energy_eV_per_atom": -3.225, "energy_above_hull_meV_per_atom": 0, "band_gap_eV": 3.12, "gap_is_direct": false, "least_direct_gap_eV": 3.24, "density_g_per_cm3": 7.48, "volume_Å3_per_atom": 14.01, "magnetic_order_without_4f_moments": "none", "formation_energy_with_spin_orbit_eV_per_atom": -3.207, "band_gap_with_spin_orbit_eV": 3.08, "least_direct_gap_with_spin_orbit_eV": 3.18, "dimensions_of_bonding": 3, "is_polar": false, "nearest_neighbours_Å": {"W–O": 1.8, "Nd–O": 2.28}, "neighbours": {"Nd1": "8 O (6 at 2.32 to 2.45 and 2 at 2.83 Å) [distorted NdO₈ cube]", "Nd2": "8 O at 2.34 to 2.54 Å", "Nd3": "8 O at 2.28 to 2.78 Å", "W": "5 O (4 at 1.80 to 1.84 and 1 at 2.11 Å) [distorted WO₅ trigonal bipyramid]", "O1": "1 W at 2.11 Å and 3 Nd (1 at 2.34 and 2 at 2.42 Å)", "O2, O5 and O6": "1 W at 1.80 to 1.84 Å and 2 Nd at 2.46 to 2.64 Å", "O3": "4 Nd at 2.28 to 2.45 Å", "O4": "1 W at 1.83 Å and 3 Nd (1 at 2.53, 1 at 2.78 and 1 at 2.83 Å)"}, "shortest_distances_of_other_pairs_Å": {"Nd–W": 3.49, "Nd–Nd": 3.73, "W–W": 3.92}, "lowest_mixture_of_other_formulas": [{"formula": "Nd2W2O9", "space_group": "P2_1/c", "share_of_atoms": 0.578, "formation_energy_eV_per_atom": -2.993, "structure_is_from": "the Materials Project"}, {"formula": "Nd6WO12", "space_group": "R-3", "share_of_atoms": 0.422, "formation_energy_eV_per_atom": -3.442, "structure_is_by_analogy": true}], "energy_above_that_mixture_meV_per_atom": -42}, "measured": ["Measured: density 7.55 g/cm³ (monoclinic, scheelite-related, single crystal, X-ray density, X-ray diffraction).", "Measured: formation enthalpy -2831 kJ/mol.", "Measured: volume 13.86 Å³/atom (diffraction)."], "structure": {"cell": {"a": 16.706, "b": 11.428, "c": 5.547, "beta": 107.68}, "sites": [["Nd", "4e", 0, 0.1093, 0.25], ["Nd", "4e", 0, 0.6311, 0.25], ["Nd", "8f", 0.1742, 0.1156, 0.8849], ["W", "8f", 0.1522, 0.3534, 0.4376], ["O", "8f", 0.0778, 0.2404, 0.58], ["O", "8f", 0.0807, 0.4638, 0.4795], ["O", "8f", 0.0927, 0.0152, 0.0781], ["O", "8f", 0.1054, 0.2801, 0.1337], ["O", "8f", 0.2297, 0.2971, 0.727], ["O", "8f", 0.23, 0.4456, 0.3615]], "relaxed_in": "r²SCAN", "before_relaxation": {"source": "a calculated one from the Materials Project", "space_group": "C2/c", "cell": {"a": 17.13, "b": 11.754, "c": 5.705, "beta": 108.3}, "sites": [["Nd", "4e", 0, 0.1083, 0.25], ["Nd", "4e", 0, 0.6298, 0.25], ["Nd", "8f", 0.1772, 0.1137, 0.8822], ["W", "8f", 0.1503, 0.3523, 0.444], ["O", "8f", 0.0781, 0.2411, 0.5789], ["O", "8f", 0.08, 0.4623, 0.4828], ["O", "8f", 0.0935, 0.0154, 0.0731], ["O", "8f", 0.1057, 0.2818, 0.1415], ["O", "8f", 0.228, 0.2976, 0.7318], ["O", "8f", 0.2281, 0.4433, 0.3737]]}}, "notes_on_the_results": {"notes": ["DFT reaches this structure both by itself and after a learned potential has taken the relaxation's first steps. No distortion of lower symmetry was looked for, except any that an order of spins or orbitals brings, so the crystal may be unstable against one.", "Through its 8 O, Nd1 shares edges with 10 Nd and 2 W. Through its 8 O, Nd2 shares edges with 6 Nd and 2 W, and corners with 4 W. Through its 8 O, Nd3 shares edges with 7 Nd and 1 W, and corners with 4 W. Through its 5 O, W shares edges with 3 Nd, and corners with 6 Nd.", "Another structure of this formula, one from the Materials Project in space group P2_12_12_1, lies 2 meV per atom above the crystal, which counts as a tie, and its volume is about 2% larger.", "The relaxed crystal is itself among the listed phases, one from the Materials Project, and the Materials Project or the COD lists a sample in its space group.", "No moments survive from a start with parallel spins.", "The band gap is indirect, from Γ to the zone-boundary point k = (0.5, 0.5, −0.5). The least direct gap lies at the zone-boundary point k = (1, 0, 0). Here k is in the reciprocal axes of the conventional cell.", "In VASP's r²SCAN, the gap with spin–orbit coupling is 3.08 eV, against 3.12 eV without it."]}, "run_times": {"relaxation_and_ground_state": ["The learned potential PET-OMat, first guess at the structure, which DFT may not use (36 atoms): 11 s on 4 vCPUs (Intel Xeon).", "Our DFT code, r²SCAN single point, 3 runs (36 atoms): from 41 s (24 k-points, spin-polarised) to 68 s (75 k-points) on 4 vCPUs (Intel Xeon 6975P-C), summing to 2.6 min.", "Our DFT code, r²SCAN relaxation, 2 runs (36 atoms): 19 s (12 k-points, 8 steps) and 24 s (24 k-points, 9 steps) on 16 vCPUs (Intel Xeon 6975P-C).", "Our DFT code, r²SCAN single point with band energies (36 atoms, 24 k-points, bands at 53 k-points): 3 s on one H100 GPU.", "Our DFT code, r²SCAN single point with band energies, 2 runs (36 atoms, 24 k-points): 63 s (bands at 41 k-points) and 66 s (bands at 15 k-points) on 4 vCPUs (Intel Xeon Platinum 8488C)."]}}